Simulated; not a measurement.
{"formula": "HfSi", "space_group": "Cmcm", "property": "electric field gradients and quadrupole couplings", "method": {"name": "r²SCAN", "program": "dft", "known_error": "In our tests on 74 crystals, 83 quadrupole couplings of various elements lay typically 10% from the measured ones, and within 25% four times in five, though small ones can be far off."}, "notes": ["The gradients are for atoms at rest. Vzz is the tensor's principal value of largest size. A coupling is the size of eQVzz/h, for the isotope's tabulated quadrupole moment Q (Stone, IAEA, INDC(NDS)-0833, 2021).", "Spin–orbit coupling is left out, which can move the gradients at and beside Hf. In our tests it moved some heavy elements' by next to nothing, and Bi's in Bi₂Se₃ by over half."], "caution": "Some of these results are doubtful; see the notes after them.", "values": {"sites": {"Hf": {"Vzz_1e21_V_per_m2": -4.79, "asymmetry": 0.35, "Vzz_axis": "along b (towards a neighbouring Si)", "isotope": "177Hf", "quadrupole_coupling_size_MHz": 390, "highest_NQR_line_MHz": 82.5}, "Si": {"Vzz_1e21_V_per_m2": -1.63, "asymmetry": 0.21}}}, "structure": {"cell": {"a": 3.695, "b": 9.798, "c": 3.727}, "sites": [["Hf", "4c", 0, 0.146, 0.25], ["Si", "4c", 0, 0.4213, 0.25]], "relaxed_in": "r²SCAN", "starting_structure": "a calculated one from the Alexandria database"}, "ground_state": {"method": "r²SCAN", "program": "dft", "energy_above_hull_meV_per_atom": 0, "magnetic_order": "none"}, "notes_on_the_results": {"notes": ["At Si, a coarser mesh of k-points may change the gradient by up to a quarter, or by 0.04 × 10²¹ V/m² where it is small."]}, "run_times": {"this_property": ["r²SCAN single point with electric field gradients, 2 runs (4 atoms): 10 s (5,760 k-points) and 24 s (15,210 k-points) on 16 vCPUs (AMD EPYC)."]}}